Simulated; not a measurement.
{"formula": "Ba4PtI3", "space_group": "P2/c", "property": "orbital make-up of the electronic states", "method": {"name": "r²SCAN+rVV10, with Löwdin's projections of the states", "program": "our DFT code", "known_error": "In our tests on 61 crystals, our DFT code and VASP agreed within 0.05 eV on a centre and 1 point on a share nine times in ten, but another choice of orbitals often changes a share by 10 to 60% of itself, and typically moves a centre by 0.1 eV, or by 0.3 for an early metal's d and 0.7 for a metal's p."}, "notes": ["Our DFT code projects the states on free atoms' orbitals, made orthogonal by Löwdin's method, and our own script averages over energy, so counts and shares are approximate.", "A shell's centre is the mean energy of the middle 80% of its filled states, over all its element's atoms, and its marks are the means around their 10% and 90% points. Its count includes its share of the bonds, so a formally empty shell has one too.", "Energies are from the Fermi level, and states are counted down to −12 eV, or −17 for Ba 5p and I 5p. A shell may have gaps between its marks, so its centre is a mean and needn't be a level. Weight in a distant band can pull a mark far out, and the centre too.", "Densities of states are of both spins, and are converged to about 5%, except beside narrow peaks and in dips. Those at the Fermi level are averaged over about 0.1 eV, so beside a steep edge they take in its tail.", "The rest of the states lies in shells that aren't named, such as most elements' outer s, or in no orbital, as between the atoms. Most metals' empty p shells aren't projected on, so their neighbours' counts and shares take in part of that weight.", "The empty d shell of Ba is projected on for the shares, and not for the counts.", "The d shell of Ba is wide enough to take in part of the neighbours' states, so its weight at the Fermi level can be too high.", "These states are calculated without spin–orbit coupling, which would split Ba 5p, I 5p and Pt 5d.", "The remaining notes are on the crystal's structure and ground state.", "Without a U, r²SCAN+rVV10 can turn an insulating oxide or halide with moments into a metal.", "r²SCAN+rVV10 can give a metal moments that are too large, or that the real one lacks, and can choose the wrong order."], "values": {"filled_shells": {"Ba 5p": {"electrons_per_atom": 6.0, "centre_eV": -14.72, "lower_mark_eV": -15.3, "upper_mark_eV": -14.3}, "Pt 5d": {"electrons_per_atom": 9.4, "centre_eV": -3.01, "lower_mark_eV": -3.2, "upper_mark_eV": -2.9}, "I 5p": {"electrons_per_atom": 5.7, "centre_eV": -5.38, "lower_mark_eV": -5.9, "upper_mark_eV": -4.9}}, "states_at_the_fermi_level_per_eV_per_atom": 0.15, "mean_states_per_eV_per_atom_in_ranges_from_the_fermi_level": {"−1.5 to 0 eV": 0.25, "−0.3 to 0 eV": 0.62, "0 to 0.3 eV": 0.49, "0 to 1.5 eV": 0.86}, "shares_at_the_fermi_level_percent": {"Ba 5d": 75, "Pt 5d": 3, "I 5p": 3, "the rest": 19}, "states_at_the_fermi_level_per_eV_per_atom_of_its_element": {"Ba 5d": 0.23, "Pt 5d": 0.039, "I 5p": 0.013}}, "structure": {"cell": {"a": 8.879, "b": 9.951, "c": 8.19, "beta": 109.25}, "sites": [["Ba", "4g", 0.201, 0.1031, 0.4987], ["Ba", "4g", 0.2245, 0.338, 0.9698], ["Pt", "2e", 0, 0.8734, 0.25], ["I", "2e", 0, 0.3886, 0.25], ["I", "2f", 0.5, 0.1231, 0.25], ["I", "2f", 0.5, 0.61, 0.25]], "relaxed_in": "r²SCAN+rVV10", "starting_structure": "a calculated one from the Alexandria database"}, "ground_state": {"method": "r²SCAN+rVV10", "program": "our DFT code", "energy_above_hull_meV_per_atom": 3, "magnetic_order": "antiferromagnetic"}, "notes_on_the_results": {"notes": ["Within 1.5 eV of the Fermi level the density of states, per eV and atom and averaged over about 0.1 eV, is highest (1.08) at +1.45 eV. Unaveraged, it is under 0.002, as in a gap or a very light band, from about −2.73 to −0.62 eV."]}, "run_times": {"this_property": ["Our DFT code, r²SCAN+rVV10 single point with density of states, 2 runs (16 atoms, 100 k-points, 504-point k-mesh for the density of states, spin-polarised): 18 to 20 min each on 16 vCPUs (Intel Xeon).", "Of these, the runs added for the analysis of the shells (methods run: r²SCAN+rVV10) used 5.4 vCPU-hours.", "Of these, the runs added for the analysis of the Fermi level (methods run: r²SCAN+rVV10) used 4.9 vCPU-hours.", "A calculation may also rest on runs that weren't added for it."]}}